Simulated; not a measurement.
{"formula": "C14H9ClN2O2S", "space_group": "P-1", "property": "refractive index and optical absorption", "method": {"name": "r²SCAN+rVV10 by independent particles, moved to HSE06's gap, without excitons, local fields, phonons or spin–orbit coupling", "program": "dft", "known_error": "In our tests on three crystals of molecules or rare-gas atoms the refractive index was 6 to 9% too high, partly because their relaxed cells are denser than the measured ones."}, "notes": ["Local fields, which are strong in a molecule or a molecular ion, would lower the index most along its bonds, and can halve the birefringence, though they hardly changed a carbonate's.", "The onsets rest on HSE06's gap, which is too narrow in such crystals, and leave out excitons, which lower a real edge and so take back much of that error, or reverse it. In our two tests, that gap lay 0.3 and 0.4 eV above the measured edge of absorption.", "Coordinates of k are in the reciprocal axes of the conventional cell.", "The remaining notes are on the crystal's structure and ground state.", "In a crystal of molecules, the gap in r²SCAN+rVV10 was typically 35 to 45% narrower than by G₀W₀ in our tests."], "values": {"refractive_index_at_long_wavelengths": 1.97, "electronic_permittivity": 3.89, "refractive_index_at_589_nm": 2.09, "refractive_index_at_589_nm_by_polarisation": {"at 20° from b": 1.59, "at 29° from a": 2.1, "at 27° from c": 2.48}, "birefringence_at_long_wavelengths": 0.722, "birefringence_at_589_nm": 0.893, "abbe_number": 9.6, "onset_of_direct_absorption_at_1_per_μm_eV": 3.02, "onset_above_band_gap_eV": 0.01, "onset_of_direct_absorption_at_10_per_μm_eV": 3.71, "direct_absorption_at_589_nm_per_μm": 0, "efficiency_of_an_ideal_solar_cell_0.5_μm_thick_by_direct_absorption_percent": 4.2}, "structure": {"cell": {"a": 7.372, "b": 7.173, "c": 12.965, "alpha": 104.99, "beta": 91.11, "gamma": 112.71}, "sites": [["C", "2i", -0.0015, 0.2435, 0.3823], ["C", "2i", 0.0321, 0.7724, 0.7271], ["C", "2i", 0.0656, 0.7502, 0.4515], ["C", "2i", 0.0838, 0.7397, 0.259], ["C", "2i", 0.1235, 0.2468, 0.2125], ["C", "2i", 0.1746, 0.7621, 0.3593], ["C", "2i", 0.1928, 0.7556, 0.1733], ["C", "2i", 0.1879, 0.2745, 0.4278], ["C", "2i", 0.3093, 0.2808, 0.261], ["C", "2i", 0.3454, 0.2926, 0.3683], ["C", "2i", 0.376, 0.7999, 0.3703], ["C", "2i", 0.3933, 0.7868, 0.1811], ["C", "2i", 0.4798, 0.8104, 0.283], ["C", "2i", 0.4871, 0.215, 0.9102], ["H", "2i", 0.0715, 0.2894, 0.7545], ["H", "2i", 0.1028, 0.2386, 0.1282], ["H", "2i", 0.1758, 0.7956, 0.7634], ["H", "2i", 0.3487, 0.2229, 0.8858], ["H", "2i", 0.3654, 0.1634, 0.7072], ["H", "2i", 0.4317, 0.6491, 0.0207], ["H", "2i", 0.4488, 0.8199, 0.4482], ["H", "2i", 0.4896, 0.3133, 0.4024], ["H", "2i", 0.4528, 0.0753, 0.9377], ["O", "2i", 0.0947, 0.3472, 0.9413], ["O", "2i", 0.1851, 0.817, 0.0071], ["N", "2i", 0.0877, 0.74, 0.0726], ["N", "2i", 0.1398, 0.7683, 0.5473], ["S", "2i", 0.1844, 0.2869, 0.5621], ["Cl", "2i", 0.5035, 0.3132, 0.1843]], "relaxed_in": "r²SCAN+rVV10", "starting_structure": "a measured one from the Crystallography Open Database"}, "ground_state": {"method": "r²SCAN+rVV10", "program": "dft", "energy_above_hull_meV_per_atom": 365, "magnetic_order": "none"}, "notes_on_the_results": {"notes": ["Every transition is moved up by 0.76 eV, which makes the least direct gap 3.02 eV, as in HSE06. That is also its band gap, to within 0.02 eV.", "The transition across r²SCAN+rVV10's least direct gap, at a point near k = (0.27, −0.33, 0.62), is weak: its Kane energy 2|p|²/m is 0.07 eV, as a mean over polarisations. The first transition at that point whose mean Kane energy is 1 eV or more lies 0.81 eV higher.", "Some polarisation reaches 1 per μm at 3.02 eV, and at 3.15 eV all of them do, a spread of 0.13 eV. The first polarisation lies at 11° from a and the last at 13° from b, 70° apart.", "Up to 10 eV, the mean ε₂, smoothed by 0.1 eV, has 6 peaks, of which the lowest in energy and the most prominent are 0.66 at 3.2 eV, 9.3 at 3.9 eV, 3.6 at 5.4 eV and 3.1 at 6.0 eV.", "Sunlight (AM1.5G) offers 1.8 mA/cm² above the band gap of 3.01 eV, of which a film 500 nm thick on a mirror, with no reflection at its front, absorbs 1.7. With only the radiative loss of a perfect absorber with that gap, a film's efficiency would be 4.2%.", "The remaining notes are on the crystal's structure and ground state.", "Its volume ends 7% smaller than in the measured structure from which it began. The calculation leaves out thermal and zero-point expansion."]}, "run_times": {"this_property": ["HSE06 single point with band energies (58 atoms, 18 k-points, bands at 8 k-points): 31 s on 32 vCPUs (Intel Xeon).", "r²SCAN+rVV10 single point with independent-particle optics (58 atoms, 32 k-points, 244 bands, k·p interpolation between the k-points): 58 s on 16 vCPUs (Intel Xeon).", "r²SCAN+rVV10 single point with independent-particle optics (58 atoms, 32 k-points, 1 k-point for the optics, 76 empty bands): 36 s on 16 vCPUs (Intel Xeon).", "Together these used 42 vCPU-minutes."]}}